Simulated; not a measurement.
{"formula": "Nb0.75Ta0.25FeP", "space_group": "Pnma", "property": "random alloy", "of": {"alloy": "Nb1-xTaxFeP", "x": 0.25}, "method": {"name": "r²SCAN on a special quasirandom cell of 60 atoms, at 0 K and without the entropy of mixing", "program": "The DFT code, and icet 4.0 for the arrangement", "known_error": "We have no test on such alloys, and in our tests on eight alloys of two metals, the mixing energy missed the measured or fitted one by 17 meV per atom on average, and by 48 in Cu–Au."}, "notes": ["Neither end member was found to have moments, and the cell was calculated without spin.", "r²SCAN puts the magnetic metals Cr, Fe and Co too low in energy beside many of their compounds, so one that has been made can seem unstable, most of all where that element is among its competing phases. In our tests, the formation energies of CoSb, Co₂P, Zr₂Co, HfCo₂, FeGe, FeSi and Cr₃Si lay about 0.1 to 0.2 eV per atom above measured ones, but those of Pt's alloys with Cr or Fe (CrPt₃, FePt, FePt₃ and Fe₃Pt) lay about as far below."], "structure": {"cell": {"a": 6.11, "b": 3.575, "c": 6.888}, "sites": [[{"Nb": 0.75, "Ta": 0.25}, "4c", 0.0203, 0.25, 0.1773], ["Fe", "4c", 0.1408, 0.25, 0.5629], ["P", "4c", 0.2789, 0.25, 0.8825]], "relaxed_in": "r²SCAN", "starting_structure": "one between the relaxed NbFeP and TaFeP, both begun in the structure of NbFeP, which is a calculated one from the Materials Project"}, "values": {"mixing_energy_meV_per_atom": -0.5, "interaction_parameter_eV_per_shared_site": -0.009, "formation_energy_eV_per_atom": -0.774, "density_g_per_cm3": 8.91, "volume_Å3_per_atom": 12.54, "volume_above_vegards_law_percent": 0.0}, "ground_state": {"method": "r²SCAN", "program": "dft", "energy_above_hull_meV_per_atom": 0}, "notes_on_the_results": {"notes": ["The mixing energy takes the end members on the cell's own k-points, and would be −0.5 meV per atom with them on their usual meshes. In our tests on small cells of metals, the k-points left errors of up to 4 meV per atom in the mixing energy.", "The structure is the supercell's average, in NbFeP's symmetry, and the atoms lie up to 0.01 Å from its sites. A learned potential took the relaxation's first steps, and DFT finished it.", "The formation energy is relative to bcc Nb, bcc Ta, ferromagnetic bcc Fe and black P (measured enthalpies usually start from red P or else from white P, which lies higher)."]}, "run_times": {"this_property": ["r²SCAN single point, 14 runs (12 atoms): from 9 s (224 k-points, light settings) to 34 s (224 k-points, spin-polarised, light settings) on 4 vCPUs (AMD EPYC), summing to 4.8 min.", "r²SCAN single point, 8 runs (spin-polarised, light settings): from 8 s (12 atoms, 200 k-points) to 25 s (24 atoms, 120 k-points) on 16 vCPUs (AMD EPYC), summing to 2.4 min.", "r²SCAN relaxation, 5 runs (12 atoms): from 12 s (240 k-points, 7 steps) to 65 s (224 k-points, spin-polarised, 10 steps) on 16 vCPUs (AMD EPYC), summing to 3.1 min.", "r²SCAN single point with band energies, 2 runs (12 atoms, 320 k-points): 11 s (bands at 256 k-points) and 22 s (bands at 813 k-points) on 16 vCPUs (AMD EPYC).", "r²SCAN single point with band energies, 2 runs (12 atoms, 320 k-points): 15 s (bands at 17 k-points) and 16 s (bands at 27 k-points) on 4 vCPUs (AMD EPYC).", "The learned potential PET-OMat, first guess at the structure, which DFT may not use (12 atoms): 9 s on 4 vCPUs (AMD EPYC).", "r²SCAN single point, 13 runs (12 atoms): from 9 s (224 k-points, light settings) to 37 s (224 k-points, spin-polarised, light settings) on 4 vCPUs (AMD EPYC), summing to 4.5 min.", "r²SCAN single point, 11 runs: from 10 s (12 atoms, 224 k-points, spin-polarised, light settings) to 2.5 min (60 atoms, 150 k-points) on 16 vCPUs (AMD EPYC), summing to 5.7 min.", "r²SCAN relaxation, 8 runs: from 11 s (12 atoms, 270 k-points, 6 steps) to 92 s (60 atoms, 60 k-points, 5 steps) on 16 vCPUs (AMD EPYC), summing to 4.7 min.", "r²SCAN single point with band energies, 2 runs (12 atoms, 320 k-points): 11 s (bands at 256 k-points) and 21 s (bands at 815 k-points) on 16 vCPUs (AMD EPYC).", "r²SCAN single point with band energies, 2 runs (12 atoms, 320 k-points): 16 s (bands at 22 k-points) and 18 s (bands at 15 k-points) on 4 vCPUs (AMD EPYC).", "The learned potential PET-MAD, relaxations of the shaken end members, with the choice of their supercell, 2 runs: 30 s (60 atoms) and 49 s (120 atoms) on 4 vCPUs (AMD EPYC).", "HSE06 single point with band energies, 2 runs (12 atoms, 108 k-points, bands at 6 k-points): 33 to 35 s each on 16 vCPUs (AMD EPYC).", "icet and the learned potential PET-MAD, search for a special quasirandom structure, and its relaxation to start DFT from (60 atoms): 25 s on 4 vCPUs (AMD EPYC).", "Together these used 5.6 vCPU-hours.", "Its runs, timed or not, include those on its pure end members."]}}